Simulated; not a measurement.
{"formula": "MgZn2Ga3", "space_group": "Cmmm", "property": "Bader charges", "method": {"name": "r²SCAN, with Bader's analysis of the density", "program": "our DFT code", "known_error": "In our tests on over 100 crystals, our DFT code's and VASP's mean charges of an element differed by 0.01 e in the median, and by about 0.3 e at most, in perchlorates, where our DFT code's match a calculation with all the electrons."}, "notes": ["Sites are numbered by element in the order of the structure's list, and are given only where an element's atoms differ by 0.05 e or more.", "A Bader charge is not an oxidation state: in a salt it's usually smaller, and in an alloy it also counts how the atoms share the space.", "Our own script averages the atoms' charges, and gives any maximum of the density on a bond between two like atoms of a non-metal or metalloid to those atoms.", "Electrons between the atoms, as in an electride, count as an atom's unless the density has a maximum there."], "structure": {"cell": {"a": 4.062, "b": 12.195, "c": 4.012}, "sites": [["Mg", "2a", 0, 0, 0], ["Zn", "4i", 0, 0.328, 0], ["Ga", "2c", 0.5, 0, 0.5], ["Ga", "4j", 0, 0.1705, 0.5]], "relaxed_in": "r²SCAN", "starting_structure": "a calculated one from the Alexandria database"}, "values": {"mean_charges_e": {"Mg": 1.59, "Zn": -0.13, "Ga": -0.44}, "charges_of_unlike_sites_e": {"Ga1": -0.6, "Ga2": -0.37}, "mean_basin_volumes_Å3": {"Mg": 6.0, "Zn": 16.6, "Ga": 20.0}}, "ground_state": {"method": "r²SCAN", "program": "our DFT code", "energy_above_hull_meV_per_atom": 90, "magnetic_order": "none"}, "run_times": {"this_property": ["Our DFT code, r²SCAN single point with Bader charges (6 atoms, 864 k-points): 18 s on 4 vCPUs (AMD EPYC)."]}}